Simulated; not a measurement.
{"formula": "CuI", "space_group": "P-3m1", "property": "dielectric response", "method": {"name": "r²SCAN perturbation theory for the field, and r²SCAN+rVV10 finite displacements for the vibrations, at 0 K", "program": "dft", "known_error": "In our tests against measurements, in r²SCAN, electronic permittivities over 5, in transition metals' compounds, were typically 16% too high (12 crystals), and static ones under 20 in those compounds were 13% off (10, mostly measured at room temperature)."}, "notes": ["Our six compounds of Cu had electronic permittivities 15 to 38% too high.", "The indices and the reflectance, at normal incidence, hold well below the gap and above the vibrations, and the polarisability is by Clausius and Mossotti's relation. A single permittivity is a mean over directions, and the single index and the reflectance follow from the mean electronic permittivity. The principal indices are listed lowest first, and the birefringence is their spread.", "Tensors have x along a and y in the plane of a and b, and a Born tensor is that of the atom at its site's listed position, with a row for each direction of the field.", "The listed frequencies are harmonic, at Γ and transverse, with each degenerate set given once. Stability away from Γ wasn't calculated.", "The values leave out spin–orbit coupling.", "The remaining notes are on the crystal's structure and ground state.", "r²SCAN binds monovalent Cu in halides too weakly against divalent Cu and the metal, by 0.3 to 0.5 eV for each Cu atom in our tests against measurement. So it makes the real CuCl, CuBr and CuI unstable, and halides with less Cu too stable.", "r²SCAN+rVV10 puts Cu's and Ag's filled d levels too high, so such a compound's gap is typically 1 to 2 eV too narrow, and can close.", "With spin–orbit coupling a gap in r²SCAN+rVV10 is usually too narrow, so it needn't be nearer the real one than the gap without."], "values": {"static_permittivity": 7.45, "electronic_permittivity": 5.35, "ionic_permittivity": 2.1, "refractive_index": 2.31, "principal_refractive_indices": [2.241, 2.35, 2.35], "birefringence": 0.109, "reflectance_below_the_gap": 0.157, "electronic_polarisability_Å3_per_formula_unit": 7.4, "static_permittivity_tensor": [[8.47, 0, 0], [0, 8.47, 0], [0, 0, 5.41]], "electronic_permittivity_tensor": [[5.52, 0, 0], [0, 5.52, 0], [0, 0, 5.02]], "born_charges_e": [{"site": "Cu", "mean": 0.9, "tensor": [[0.99, 0, 0], [0, 0.99, 0], [0, 0, 0.71]]}, {"site": "I", "mean": -0.9, "tensor": [[-0.99, 0, 0], [0, -0.99, 0], [0, 0, -0.71]]}], "infrared_active_frequencies_cm-1": [86, 169], "permittivity_that_each_adds": [1.96, 0.13], "other_optical_frequencies_cm-1": [32, 107, 117, 157], "highest_polar_longitudinal_frequency_cm-1": 175}, "measured": ["Measured on CuI (zincblende, F-43m): electronic permittivity 5.5.", "Measured on CuI (F-43m): electronic permittivity 4.84.", "Measured on CuI (F-43m): highest zone-centre phonon 126 cm⁻¹ (300 K, inelastic neutron scattering).", "Measured on CuI (zinc blende (gamma), F-43m): highest zone-centre phonon 133.3 cm⁻¹ (single crystal, 10 K, first-order Raman scattering).", "Measured on CuI (F-43m): refractive index 2.346 (at 589 nm, 298 K).", "Measured on CuI (marshite, F-43m): refractive index 2.346 (at 589 nm, natural crystal).", "Measured on CuI (phase not stated): refractive index 2.346 (at 589 nm, cubic form).", "Measured on CuI (phase not stated): static permittivity 6.5 (4 K).", "Measured on CuI (F-43m): static permittivity 6.5 (experimental value quoted from Hanson et al.).", "Measured on CuI (phase not stated): zone-centre LO phonon 151 cm⁻¹ (40 K).", "Measured on CuI (zincblende, F-43m): zone-centre LO phonon 18.7 meV (4 K).", "Measured on CuI (zinc blende, F-43m): zone-centre LO phonon 147 cm⁻¹ (190 K, Raman)."], "structure": {"cell": {"a": 4.095, "c": 7.211}, "sites": [["Cu", "2d", "1/3", "2/3", 0.0927], ["I", "2d", "1/3", "2/3", 0.7356]], "relaxed_in": "r²SCAN+rVV10", "starting_structure": "a calculated one from the Open Quantum Materials Database"}, "ground_state": {"method": "r²SCAN+rVV10", "program": "dft", "energy_above_hull_meV_per_atom": 13, "magnetic_order": "none"}, "notes_on_the_results": {"notes": ["Of the 2.10 that the ions add to the mean permittivity, 1.96 comes from the vibration at 86 cm⁻¹ (kinetic energy 67% Cu and 33% I). The polar vibrations' mean frequency, weighted by what each adds and taken over inverse squares, is 88 cm⁻¹.", "The lowest optical vibration's kinetic energy is 68% I and 32% Cu, and the highest one's 67% Cu and 33% I.", "The structure's symmetry forbids piezoelectricity."]}, "run_times": {"this_property": ["r²SCAN+rVV10 finite-difference Γ-point phonons with their ground state (4 atoms, 196 k-points): 16 s on 16 vCPUs (Intel Xeon).", "r²SCAN DFPT permittivity and Born charges with their ground state (4 atoms, 196 k-points, further k-points of its own for the field's response): 31 s on 4 vCPUs (AMD EPYC).", "Together these used 6.3 vCPU-minutes."]}}